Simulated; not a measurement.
{"formula": "TlZnRuCl6", "space_group": "P312", "property": "band gap", "method": {"name": "HSE06, without phonons or spin–orbit coupling", "program": "dft", "known_error": "In our one test on a magnet of a 4d or 5d metal HSE06's gap was about 2 eV wider than the measured one, and in 44 magnetic insulators of 3d metals it missed by 0.7 eV on average."}, "notes": ["Whether the gap is direct is judged in the zone of the magnetic cell, which is twice as large as the crystal's primitive cell and folds its bands.", "Spin–orbit coupling, which is left out, may narrow this gap.", "In our tests on 202 insulators with thallium, it took 0.15 eV off the gap in the median, and up to 1.0.", "An atomic sphere holds only a third to three quarters of a 4d or 5d ion's spin.", "The remaining notes are on the crystal's structure and ground state.", "The magnetic orders were compared without spin–orbit coupling, which is strong on Ru, and can change which is lowest.", "r²SCAN+rVV10 can choose the wrong magnetic order, or give one to a crystal that really has none."], "caution": "The crystal's structure or ground state is in some doubt; see the notes after the results.", "structure": {"cell": {"a": 6.238, "c": 6.991}, "sites": [["Tl", "1a", 0, 0, 0], ["Zn", "1d", "1/3", "2/3", 0.5], ["Ru", "1f", "2/3", "1/3", 0.5], ["Cl", "6l", 0.3733, 0.0105, 0.3044]], "relaxed_in": "r²SCAN+rVV10", "starting_structure": "a calculated one from the Alexandria database"}, "values": {"band_gap_eV": 1.89, "gap_type": "direct", "least_direct_gap_eV": 1.89, "band_gap_with_spin_orbit_eV": null, "sizes_of_the_largest_moments_within_atomic_spheres_μB": {"Ru": 0.74}}, "ground_state": {"method": "r²SCAN+rVV10", "program": "dft", "energy_above_hull_meV_per_atom": 52, "band_gap_eV": 0.52, "band_gap_with_spin_orbit_eV": 0.48, "magnetic_order": "antiferromagnetic", "kind_of_order_is_decided_in_this_method": false}, "notes_on_the_results": {"notes": ["HSE06 with spin–orbit coupling isn't set up here for magnets. The change that the coupling makes in r²SCAN+rVV10 would leave a gap of 1.86 eV, but what it does to this partly filled shell there needn't hold in HSE06.", "The remaining notes are on the crystal's structure and ground state.", "The magnetic order is undecided, since the lowest states are too close to rank with confidence.", "A distortion to a lower symmetry strains the crystal by up to 0.8% and shifts atoms by up to 0.03 Å, which is averaged out in the structure that is given."]}, "run_times": {"this_property": ["HSE06 single point with band energies (18 atoms, 24 k-points, bands at 2 k-points, spin-polarised): 3.0 min on 16 vCPUs (Intel Xeon)."]}}